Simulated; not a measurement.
{"formula": "CeN", "space_group": "Fm-3m", "property": "relaxed structure and ground state", "method": {"name": "vdW-DF3-opt2", "program": "VASP 6.6.1", "in_general": "The crystal is relaxed with density functional theory in VASP, a plane-wave PAW code, using vdW-DF3-opt2, a nonlocal van der Waals functional, with spin. DFT starts from a learned potential's guess (PET-MAD or PET-OMat) where that lies near the starting structure, and from the starting structure too where the guess goes far. A few collinear magnetic orders are tried wherever a moment survives, and the relaxation keeps the starting symmetry unless such an order lowers it. All this is at 0 K, for perfectly ordered crystals, without zero-point energy, spin–orbit coupling or a Hubbard U. VASP gives the energies, forces and stresses, and our own optimiser moves the atoms and the cell, with the stress corrected for the finite cutoff.", "caveats": ["A partly filled f shell can have several states, which VASP didn't search, so this one may not be the lowest. We haven't tested this functional against measurements on such crystals."]}, "notes": ["Ce's 4f electrons are in the valence. Functionals often place such levels poorly, and we haven't tested vdW-DF3-opt2 on them.", "A partly filled f shell can have several states, which VASP didn't search, so this one may not be the lowest. We haven't tested this functional against measurements on such crystals."], "values": {"volume_Å3_per_atom": 15.88, "density_g_per_cm3": 8.06, "formation_energy_eV_per_atom": -1.646, "band_gap_eV": 0.0, "magnetic_order": "ferromagnetic", "net_spin_moment_μB_per_formula_unit": 0.32, "largest_atomic_spin_moment_μB": 0.26}, "structure": {"cell": {"a": 5.027}, "sites": [["Ce", "4a", 0, 0, 0], ["N", "4b", 0.5, 0.5, 0.5]], "relaxed_in": "vdW-DF3-opt2", "starting_structure": "a measured one from the Crystallography Open Database", "before_relaxation": {"space_group": "Fm-3m", "cell": {"a": 5.011}, "sites": [["Ce", "4a", 0, 0, 0], ["N", "4b", 0.5, 0.5, 0.5]]}}, "measured": ["Measured at an unlisted temperature: a = 5.011 Å (Wyckoff, Crystal Structures, volume 1, 1963; COD 9008612). The relaxed volume is 1.0% larger."], "notes_on_the_results": {"notes": ["Relaxed CeN: space group Fm-3m, 2 atoms in the primitive cell, 15.88 Å³ per atom, 8.06 g/cm³", "Neighbours: Ce has 6 N at 2.51 Å and 12 Ce at 3.55 Å [CeN₆ octahedron]. N has 6 Ce at 2.51 Å.", "Formation energy: −1.646 eV per atom, from fcc Ce (space group Fm-3m) and N₂ molecules.", "Magnetism: undecided, since the lowest states are too close to rank with confidence. One has no moments, and the results here are for another, which is ferromagnetic, with a net moment of 0.32 μB per formula unit (μ₀M = 0.118 T). The pairs that N bridges at over 140° are Ce–N–Ce at 5.03 Å (180°). The moments within atomic spheres, whose radii are about 0.4 of each atom's shortest bond and so grow with it, are Ce 0.26 μB. DFT often gives a metal weak moments that the real one lacks, so these may not be real.", "This is the lowest state found from eight collinear starts. On the structure relaxed from parallel spins, rougher runs with fewer k-points give the states these energies in meV per Ce: parallel, 0; no moments, +1.7. With each relaxed and with the full k-points, the best other state lies 1.4 meV per Ce higher.", "Band gap (vdW-DF3-opt2): none, so it is a metal. The density of states at the Fermi level, averaged over about 0.1 eV, is 1.23 per eV per atom. Its spin polarisation is 11%, in favour of the majority spin."]}, "run_times": {"this_calculation": ["VASP, vdW-DF3-opt2 single point, 21 runs (light settings): from 14 s (2 atoms, 11×11×11 k-mesh) to 1.9 min (4 atoms, 256 k-points, spin-polarised) on 16 vCPUs, summing to 14 min.", "The learned potential PET-OMat, finite-difference Hessian to precondition DFT's relaxation, 3 runs (2 atoms): 7 to 8 s each on 4 vCPUs (Intel Xeon), summing to 22 s.", "VASP, vdW-DF3-opt2 relaxation, 3 runs (2 atoms, 3 steps): from 54 s (15×15×15 k-mesh) to 1.9 min (11×11×11 k-mesh, spin-polarised) on 16 vCPUs (AMD EPYC), summing to 4.6 min.", "VASP, vdW-DF3-opt2 single point with band energies (2 atoms, 15×15×15 k-mesh, bands at 132 k-points, spin-polarised): 34 s on 16 vCPUs (AMD EPYC).", "Together these used 5.2 vCPU-hours."]}}